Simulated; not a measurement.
{"formula": "C10H8BrNO3", "space_group": "P2_1", "property": "orbital make-up of the electronic states", "method": {"name": "r²SCAN+rVV10, with Löwdin's projections of the states", "program": "our DFT code", "known_error": "In our tests on 61 crystals, our DFT code and VASP agreed within 0.05 eV on a centre and 1 point on a share nine times in ten, but another choice of orbitals often changes a share by 10 to 60% of itself, and typically moves a centre by 0.1 eV, or by 0.3 for an early metal's d and 0.7 for a metal's p."}, "notes": ["Our DFT code projects the states on free atoms' orbitals, made orthogonal by Löwdin's method, and our own script averages over energy, so counts and shares are approximate.", "A shell's centre is the mean energy of the middle 80% of its filled states, over all its element's atoms, and its marks are the means around their 10% and 90% points. Its count includes its share of the bonds, so a formally empty shell has one too.", "Energies are from the valence-band top, and states are counted down to −12 eV. A shell may have gaps between its marks, so its centre is a mean and needn't be a level. Weight in a distant band can pull a mark far out, and the centre too.", "The shares of the highest filled and the lowest empty state are means over any states that are degenerate with them. Those within 0.3 eV can differ, since a flatter band nearby can outweigh that state.", "The rest of the states lies in shells that aren't named, such as most elements' outer s, or in no orbital, as between the atoms.", "These states are calculated without spin–orbit coupling, which would split Br 4p.", "The remaining notes are on the crystal's structure and ground state.", "In a crystal of molecules, the gap in r²SCAN+rVV10 was typically 35 to 45% narrower than by G₀W₀ in our tests."], "caution": "Some of these results are doubtful; see the notes after them.", "values": {"filled_shells": {"C 2p": {"electrons_per_atom": 2.7, "centre_eV": -5.39, "lower_mark_eV": -9.6, "upper_mark_eV": -1.2}, "H 1s": {"electrons_per_atom": 0.7, "centre_eV": -5.96, "lower_mark_eV": -9.6, "upper_mark_eV": -3.3}, "O 2p": {"electrons_per_atom": 4.4, "centre_eV": -3.57, "lower_mark_eV": -7.7, "upper_mark_eV": -0.5}, "N 2p": {"electrons_per_atom": 2.5, "centre_eV": -7.09, "lower_mark_eV": -11.2, "upper_mark_eV": -3.6}, "Br 4p": {"electrons_per_atom": 5.0, "centre_eV": -2.5, "lower_mark_eV": -5.6, "upper_mark_eV": -1.1}}, "shares_within_0.3_eV_of_the_valence_band_top_percent": {"O 2p": 50, "C 2p": 40, "Br 4p": 5, "N 2p": 4, "H 1s": 1, "the rest": 1}, "shares_within_0.3_eV_of_the_conduction_band_bottom_percent": {"C 2p": 65, "O 2p": 23, "N 2p": 4, "H 1s": 3, "the rest": 4}, "shares_of_the_highest_filled_state_percent": {"O 2p": 45, "C 2p": 39, "Br 4p": 9, "N 2p": 4, "H 1s": 1, "the rest": 1}, "shares_of_the_lowest_empty_state_percent": {"C 2p": 66, "O 2p": 24, "H 1s": 4, "N 2p": 2, "the rest": 4}}, "structure": {"cell": {"a": 6.973, "b": 6.855, "c": 9.949, "beta": 97.09}, "sites": [["C", "2a", 0.1453, 0, 0.3534], ["C", "2a", 0.178, 0.9344, 0.588], ["C", "2a", 0.1795, 0.8116, 0.3232], ["C", "2a", 0.2222, 0.0581, 0.9507], ["C", "2a", 0.2317, 0.0499, 0.7143], ["C", "2a", 0.2586, 0.6785, 0.4272], ["C", "2a", 0.2888, 0.2476, 0.9555], ["C", "2a", 0.302, 0.2387, 0.7186], ["C", "2a", 0.3156, 0.7696, 0.5642], ["C", "2a", 0.3335, 0.3413, 0.8396], ["H", "2a", 0.0329, 0.8742, 0.5912], ["H", "2a", 0.0979, 0.1101, 0.2781], ["H", "2a", 0.1533, 0.7618, 0.2193], ["H", "2a", 0.1877, 0.9756, 0.0369], ["H", "2a", 0.3126, 0.6615, 0.6441], ["H", "2a", 0.3256, 0.3071, 0.6237], ["H", "2a", 0.3833, 0.491, 0.8436], ["H", "2a", 0.4637, 0.8247, 0.5671], ["O", "2a", 0.1444, 0.7792, 0.8293], ["O", "2a", 0.1608, 0.0742, 0.4779], ["O", "2a", 0.2888, 0.5044, 0.4067], ["N", "2a", 0.198, 0.9585, 0.8314], ["Br", "2a", 0.3142, 0.3751, 0.125]], "relaxed_in": "r²SCAN+rVV10", "starting_structure": "a measured one from the Crystallography Open Database"}, "ground_state": {"method": "r²SCAN+rVV10", "program": "our DFT code", "energy_above_hull_meV_per_atom": 392, "magnetic_order": "none"}, "notes_on_the_results": {"notes": ["What a shell has below the lowest energy that is counted, as in the 2s bands of N, O and F, is left out, so its count can be short. That limit may run through a band here, so the marks and centres of N 2p may depend on it."]}, "run_times": {"this_property": ["Our DFT code, r²SCAN+rVV10 single point with density of states (46 atoms, 48 k-points, 384-point k-mesh for the density of states): 2.1 min on 16 vCPUs (AMD EPYC)."]}}